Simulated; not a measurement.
{"formula": "BaAg3Al", "space_group": "Cmcm", "property": "relaxed structure and formation energy", "method": {"name": "r²SCAN", "program": "dft", "known_error": "On alloys and other crystals with few anions or none in our tests, it missed measured formation enthalpies by 0.05 eV per atom and volumes by 1.5% on average. Its competing phases and elements may have used any of our builds. Put on one zero, their energies agreed within 0.13 meV per atom in nine of ten, but about one magnetic run in fifty ended in another state."}, "notes": ["A learned potential took the relaxation's first steps, and DFT finished it. No distortion of lower symmetry was looked for, except any that an order of spins or orbitals brings, so the crystal may be unstable against one.", "The hull is built from a list of measured and predicted phases of these elements, in the same method. Most of those were relaxed by a learned potential and then loosely by DFT, which in a few left the potential's cell as it was.", "In our tests the cohesive energies of 22 transition metals missed by 0.4 eV per atom on average, and a compound carries its elements' errors in proportion.", "The states at the Fermi level are averaged over about 0.1 eV.", "A label such as Ag1 counts that element's sites, in the structure's order.", "The formation energy is relative to bcc Ba, fcc Ag and fcc Al.", "Our list of phases has no other structure of this formula, so none was compared."], "structure": {"cell": {"a": 6.646, "b": 12.734, "c": 5.446}, "sites": [["Ba", "4c", 0, 0.392, 0.25], ["Ag", "4c", 0, 0.8112, 0.25], ["Ag", "8g", 0.2154, 0.1474, 0.25], ["Al", "4a", 0, 0, 0]], "relaxed_in": "r²SCAN", "before_relaxation": {"source": "a calculated one from the Alexandria database", "space_group": "Cmcm", "cell": {"a": 6.703, "b": 12.847, "c": 5.534}, "sites": [["Ba", "4c", 0, 0.3901, 0.25], ["Ag", "4c", 0, 0.8123, 0.25], ["Ag", "8g", 0.218, 0.1447, 0.25], ["Al", "4a", 0, 0, 0]]}}, "values": {"formation_energy_eV_per_atom": -0.188, "energy_above_hull_meV_per_atom": 78, "cohesive_energy_eV_per_atom": 3.04, "band_gap_eV": 0.0, "states_at_fermi_level_per_eV_per_atom": 0.39, "unenhanced_sommerfeld_coefficient_mJ_per_K2_per_mol_of_atoms": 0.92, "density_g_per_cm3": 7.03, "volume_Å3_per_atom": 23.05, "magnetic_order": "none", "dimensions_of_bonding": 3, "is_polar": false, "nearest_neighbours_Å": {"Al–Al": 2.72, "Ag–Al": 2.73, "Ba–Ag": 3.35}, "neighbours": {"Ba": "12 Ag at 3.35 to 3.76 Å, 4 Al at 3.85 Å and 2 Ba at 3.87 Å", "Ag1": "2 Al at 2.76 Å, 6 Ag (2 at 2.82 and 4 at 3.12 Å) and 4 Ba (2 at 3.48 and 2 at 3.76 Å)", "Ag2": "2 Al at 2.73 Å, 4 Ag (1 at 2.82, 1 at 2.86 and 2 at 3.12 Å) and 4 Ba (2 at 3.35, 1 at 3.43 and 1 at 3.76 Å)", "Al": "2 Al at 2.72 Å, 6 Ag (4 at 2.73 and 2 at 2.76 Å) and 4 Ba at 3.85 Å [icosahedron]"}, "lowest_mixture_of_other_formulas": [{"formula": "BaAg3Al2", "space_group": "Cmcm", "share_of_atoms": 0.6, "formation_energy_eV_per_atom": -0.292, "structure_is_from": "OQMD"}, {"formula": "BaAg2", "space_group": "P6/mmm", "share_of_atoms": 0.2, "formation_energy_eV_per_atom": -0.291, "structure_is_from": "the Materials Project"}, {"formula": "BaAg5", "space_group": "P6/mmm", "share_of_atoms": 0.2, "formation_energy_eV_per_atom": -0.164, "structure_is_from": "the Materials Project"}], "energy_above_that_mixture_meV_per_atom": 78}, "notes_on_the_results": {"notes": ["The BaAg₂ in the mixture lies 7 meV per atom below a measured form, which is in space group Imma (COD 2009180).", "No lower state came from starting with parallel spins."]}, "run_times": {"relaxation_and_ground_state": ["The learned potential PET-MAD, first guess at the structure, which DFT may not use (10 atoms): 33 s on 4 vCPUs (Intel Xeon).", "r²SCAN single point, 5 runs (10 atoms): from 14 s (160 k-points, light settings) to 33 s (420 k-points) on 4 vCPUs (Intel Xeon), summing to 2.1 min.", "r²SCAN relaxation (10 atoms, 160 k-points, 5 steps): 22 s on 16 vCPUs (Intel Xeon).", "r²SCAN single point with band energies (10 atoms, 192 k-points, bands at 173 k-points): 13 s on 16 vCPUs (Intel Xeon).", "Together these used 20 vCPU-minutes."]}}